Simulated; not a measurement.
{"formula": "Bi4MnSe7", "space_group": "C2/m", "property": "relaxed structure and formation energy", "method": {"name": "r²SCAN+rVV10", "program": "dft", "known_error": "On compounds with a large volume per atom in our tests, it missed measured formation enthalpies by 0.06 eV per atom and volumes by 1.7% on average. Its competing phases and elements may have used any of our builds. Put on one zero, their energies agreed within 0.13 meV per atom in nine of ten, but about one magnetic run in fifty ended in another state."}, "notes": ["A learned potential took the relaxation's first steps, and DFT finished it. No distortion of lower symmetry was looked for, except any that an order of spins or orbitals brings, so the crystal may be unstable against one.", "The values with spin–orbit coupling rest on a further run, with no atom moved and the spins started along c. All the others leave it out. In our tests on four compounds of Pb, formation energies lay 0.12 eV per atom below measured enthalpies on average without the coupling, and 0.03 below with it.", "The hull is built from a list of measured and predicted phases of these elements, in the same method. Most of those were relaxed by a learned potential and then loosely by DFT, which in a few left the potential's cell as it was.", "In our tests the cohesive energies of 22 transition metals missed by 0.4 eV per atom on average, and a compound carries its elements' errors in proportion.", "Without spin–orbit coupling, which lowers free atoms of Tl, Pb, Bi and Po, the cohesive energy is too high.", "A label such as Bi1 counts that element's sites, in the structure's order.", "Our list of phases has no other structure of this formula, so none was compared.", "A non-collinear magnetic order, of which none was calculated, may be lower.", "Its gap is called direct or indirect in the zone of the magnetic cell, which is twice as large as the crystal's primitive cell and folds its bands.", "Its band edges weren't searched for again with spin–orbit coupling, so its gap with that may be too wide. Its two gaps alone don't show whether spin–orbit coupling has inverted the bands.", "Without spin–orbit coupling, the gap in r²SCAN+rVV10 of a compound of Pb, Bi or Po can be far wider than the real one, as it is in PbTe and Bi₂Te₃.", "With spin–orbit coupling a gap in r²SCAN+rVV10 is usually too narrow, unless the bands are inverted, so it needn't be nearer the real one than the gap without.", "r²SCAN+rVV10 can choose the wrong magnetic order, or give one to a crystal that really has none."], "values": {"formation_energy_eV_per_atom": -0.51, "energy_above_hull_meV_per_atom": 11, "cohesive_energy_eV_per_atom": 3.22, "band_gap_eV": 0.89, "gap_is_direct": false, "least_direct_gap_eV": 1.13, "density_g_per_cm3": 7.28, "volume_Å3_per_atom": 27.43, "magnetic_order": "antiferromagnetic", "kind_of_order_is_decided_in_this_method": true, "net_moment_μB_per_formula_unit": 0.0, "formation_energy_with_spin_orbit_eV_per_atom": -0.422, "band_gap_with_spin_orbit_eV": 0.24, "dimensions_of_bonding": 3, "is_polar": false, "nearest_neighbours_Å": {"Mn–Se": 2.58, "Bi–Se": 2.75}, "neighbours": {"Bi1": "6 Se at 2.85 to 3.03 Å [BiSe₆ octahedron]", "Bi2": "7 Se (5 at 2.75 to 3.13 and 2 at 3.51 Å)", "Mn": "6 Se (2 at 2.58 and 4 at 2.81 Å) [MnSe₆ octahedron, angles 86 to 94°]", "Se1": "4 Bi at 2.91 Å", "Se2": "1 Mn at 2.58 Å and 3 Bi (2 at 2.84 and 1 at 3.03 Å)", "Se3": "5 Bi (1 at 2.85, 2 at 2.90 and 2 at 3.51 Å)", "Se4": "3 Bi (1 at 2.75 and 2 at 3.13 Å) and 2 Mn at 2.81 Å"}, "shortest_distances_of_other_pairs_Å": {"Bi–Bi": 4.0}, "lowest_mixture_of_other_formulas": [{"formula": "Bi2Se3", "space_group": "R-3m", "share_of_atoms": 0.833, "formation_energy_eV_per_atom": -0.439, "structure_is_from": "the Materials Project"}, {"formula": "MnSe", "space_group": "P6_3/mmc", "share_of_atoms": 0.167, "formation_energy_eV_per_atom": -0.93, "structure_is_from": "the Materials Project"}], "energy_above_that_mixture_meV_per_atom": 11}, "structure": {"cell": {"a": 13.381, "b": 4.106, "c": 12.397, "beta": 104.91}, "sites": [["Bi", "4i", 0.1221, 0, 0.4275], ["Bi", "4i", 0.3204, 0, 0.1604], ["Mn", "2a", 0, 0, 0], ["Se", "2d", 0, 0.5, 0.5], ["Se", "4i", 0.028, 0, 0.8014], ["Se", "4i", 0.258, 0, 0.6464], ["Se", "4i", 0.3519, 0, 0.9497]], "relaxed_in": "r²SCAN+rVV10", "before_relaxation": {"source": "a calculated one, made by putting other elements into a structure from the Materials Project or the Crystallography Open Database and relaxing it with the learned potential PET-OMat", "space_group": "C2/m", "cell": {"a": 13.546, "b": 4.177, "c": 12.588, "beta": 104.68}, "sites": [["Bi", "4i", 0.1225, 0, 0.4296], ["Bi", "4i", 0.3199, 0, 0.1565], ["Mn", "2a", 0, 0, 0], ["Se", "2d", 0, 0.5, 0.5], ["Se", "4i", 0.0299, 0, 0.8062], ["Se", "4i", 0.2583, 0, 0.6433], ["Se", "4i", 0.353, 0, 0.9488]]}}, "notes_on_the_results": {"notes": ["Through its 6 Se, Bi1 shares edges with 6 Bi, and corners with 8 Bi (Bi–Se–Bi 115 to 180°) and 1 Mn. Through its 7 Se, Bi2 shares faces with 2 Bi, edges with 3 Bi and 3 Mn, and corners with 6 Bi and 2 Mn. Through its 6 Se, Mn shares edges with 6 Bi and 2 Mn, and corners with 6 Bi.", "The formation energy is relative to rhombohedral Bi, antiferromagnetic δ-Mn (lower in r²SCAN+rVV10 than its usual form) and trigonal Se.", "The relaxed crystal is itself among the listed phases, one built by analogy with a form of Bi₄MnS₇."]}, "run_times": {"relaxation_and_ground_state": ["r²SCAN+rVV10 single point (12 atoms, 36 k-points, spin-polarised): 21 s on 4 vCPUs (AMD EPYC).", "r²SCAN+rVV10 single point, 12 runs (spin-polarised): from 7 s (12 atoms, 80 k-points, light settings) to 25 s (12 atoms, 120 k-points) on 16 vCPUs, summing to 3.3 min.", "r²SCAN+rVV10 relaxation (12 atoms, 80 k-points, spin-polarised, 7 steps): 28 s on 16 vCPUs (AMD EPYC).", "r²SCAN+rVV10 single point with band energies, 4 runs (24 atoms, spin-polarised): from 24 s (20 k-points, bands at 14 k-points) to 91 s (60 k-points, bands at 82 k-points) on 16 vCPUs (AMD EPYC), summing to 3.1 min.", "r²SCAN+rVV10+SOC single point with band energies (24 atoms, 20 k-points, bands at 14 k-points): 15 min on 16 vCPUs (Intel Xeon).", "Together these used 5.9 vCPU-hours."]}}